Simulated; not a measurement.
{"formula": "Li4Cu2GaGe", "space_group": "P-4m2", "property": "Bader charges", "method": {"name": "r²SCAN, with Bader's analysis of the density", "program": "our DFT code", "known_error": "In our tests on over 100 crystals, our DFT code's and VASP's mean charges of an element differed by 0.01 e in the median, and by about 0.3 e at most, in perchlorates, where our DFT code's match a calculation with all the electrons."}, "notes": ["A Bader charge is not an oxidation state: in a salt it's usually smaller, and in an alloy it also counts how the atoms share the space.", "Our own script averages the atoms' charges, and gives any maximum of the density on a bond between two like atoms of a non-metal or metalloid to those atoms.", "Electrons between the atoms, as in an electride, count as an atom's unless the density has a maximum there."], "values": {"mean_charges_e": {"Li": 0.84, "Cu": -0.72, "Ga": -0.78, "Ge": -1.14}, "mean_basin_volumes_Å3": {"Li": 3.4, "Cu": 20.0, "Ga": 24.4, "Ge": 26.4}}, "structure": {"cell": {"a": 4.185, "c": 5.956}, "sites": [["Li", "1a", 0, 0, 0], ["Li", "1c", 0.5, 0.5, 0.5], ["Li", "2g", 0, 0.5, 0.2537], ["Cu", "2g", 0, 0.5, 0.7453], ["Ga", "1b", 0.5, 0.5, 0], ["Ge", "1d", 0, 0, 0.5]], "relaxed_in": "r²SCAN", "starting_structure": "a calculated one from the Open Quantum Materials Database"}, "ground_state": {"method": "r²SCAN", "program": "our DFT code", "energy_above_hull_meV_per_atom": 6, "magnetic_order": "none"}, "run_times": {"this_property": ["Our DFT code, r²SCAN single point with Bader charges (8 atoms, 810 k-points): 22 s on 4 vCPUs (Intel Xeon)."]}}